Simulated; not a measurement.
{"formula": "AgScP2S6", "space_group": "P-31c", "property": "point defect", "of": {"defect": "Ag vacancy"}, "method": {"name": "r²SCAN+rVV10 supercell at one k-point, searched from several starting structures in PBEsol, corrected for its size, and set against HSE06's band edges", "program": "VASP 6.6.1, with our DFT code for the band edges and the permittivity, and pydefect 0.10.1 for the correction", "known_error": "This sort of defect wasn't checked systematically, but donors' levels deeper than 0.1 eV were 0.4 eV from measured ones on average, and anion vacancies' 0.6 eV, and localised holes were up to 0.8 eV too deep; formation energies were 0.5 eV off for Schottky and Frenkel pairs, nearly all in halides, and a like calculation of neutral oxygen vacancies was 0.8 eV off."}, "notes": ["Charges from +3 to −1 were calculated, in a supercell of 60 atoms whose images lie 10.7 Å apart. There, at one mean-value k-point, away from Γ, VASP relaxed eleven defect structures with PBEsol, and then, with r²SCAN+rVV10, the best at each charge that the defect held. A relaxation stops, often at its first step in the second functional, once it is predicted to gain under 4 meV more in the first or 8 meV in the second, and that gain is counted. One that runs out of steps may have up to 50 meV left. The size correction (after Kumagai and Oba) uses a static permittivity of 5.4 to 12.4 by axis.", "The remaining notes are on the crystal's structure and ground state.", "r²SCAN+rVV10 puts Cu's and Ag's filled d levels too high, so such a compound's gap is typically 0.6 to 1.1 eV too narrow, and can close."], "caution": "Some of these results are doubtful; see the notes after them.", "structure": {"cell": {"a": 6.163, "c": 12.914}, "sites": [["Ag", "2c", "1/3", "2/3", 0.25], ["Sc", "2a", 0, 0, 0.25], ["P", "4f", "1/3", "2/3", 0.6644], ["S", "12i", 0.0303, 0.3383, 0.6209]], "relaxed_in": "r²SCAN+rVV10", "starting_structure": "a measured one from the Crystallography Open Database"}, "values": {"host_band_gap_eV": 2.96, "stable_charges": [0, -1], "further_charges_may_be_stable": true, "transition_levels": [{"charges": "0/-1", "above_valence_band_eV": 0.85, "below_conduction_band_eV": 2.11, "kind": "hole localised at the defect"}], "formation_energy_with_fermi_level_at_valence_band_top_eV": {"0": 0.33, "-1": 1.18}, "formation_energy_with_fermi_level_in_mid_gap_eV": -0.3, "growth_for_these_energies": {"favours_the_defect": "most", "chemical_potentials_from_elements_at_0_K_eV": {"Ag": -0.7}, "in_equilibrium_with": ["solid ScPS₄ from the Materials Project", "solid P₄S₇ from the Materials Project", "solid P₄S₉ from the Materials Project"]}, "opposite_growth": {"chemical_potentials_from_elements_at_0_K_eV": {"Ag": -0.01}, "in_equilibrium_with": ["solid Ag₂PS₃ from the Materials Project", "solid Sc₂S₃ from the Materials Project", "solid AgP₂ from the Materials Project"], "adds_to_formation_energy_eV": 0.69}, "unpaired_electrons": {"0": 1, "-1": 0}}, "ground_state": {"method": "r²SCAN+rVV10", "program": "our DFT code", "energy_above_hull_meV_per_atom": 0, "magnetic_order": "none"}, "notes_on_the_results": {"notes": ["Aligned by the mean electrostatic potential, HSE06's valence-band top lies 0.46 eV below r²SCAN+rVV10's, and its conduction-band bottom 0.35 eV above r²SCAN+rVV10's, whose gap is 2.16 eV with the supercell's settings. Unless it is said below, a deep level stays put while those edges move, so its depth changes by that edge's shift.", "At the level (0/−1) the hole is localised on a single Ag (one with 6 S neighbours). Its energy is taken from the orbital that it empties, in the distorted cell with that orbital filled, since r²SCAN would spread it out, and moves with the valence-band top from r²SCAN to HSE06. In our tests holes that spread this far over their neighbours came out 0.2 to 0.3 eV too deep in a cell of the usual size. It isn't known whether the defect can turn positive, since no starting structure put a second hole into the first one's distortion.", "At a charge of −1, its 6 nearest S (at first 2.78 Å away) move by under 0.05 Å on average. At a charge of 0 the defect has the localised hole. 42% of its orbital is on one Ag, with 42% in all on four S nearby. The Ag's 6 bonds to S, of 2.74 to 2.83 Å, change by between −0.20 and +0.10 Å.", "The following capture's numbers are only for information, and aren't settled, since the carrier is loosely trapped, and in GaN such a one's emission came out 0.8 eV too low. At a charge of 0 the defect can capture an electron from the conduction-band bottom, which frees 2.11 eV. The atoms then move, by 2.7 amu^½ Å in mass-weighted distance, and give 0.37 eV to phonons, so the emission peaks at 1.74 eV. Of that relaxation, 0.12 eV is the correction for the cell's size, mostly for the ions' polarisation beyond it. The motion and its forces are only those within the cell. By the forces that set off that motion, the phonons' mean energy is 37 meV, and so the Huang–Rhys factor is 10. That makes the band 0.28 eV wide at half its height in the cold, and 0.35 eV at 300 K. The two states' parabolas cross 2.0 eV up, which is the classical barrier to capture without light. Any error in HSE06's gap passes into these energies.", "By this method a hole also traps itself in the perfect crystal, by perhaps 0.20 eV, so no more than the rest of its depth binds it to the defect.", "With the Fermi level less than 1.78 eV below the conduction-band bottom its energy is below zero, so it would form until it had pushed the Fermi level back.", "HSE06 often makes so wide a gap too narrow, by a few tenths of an eV or, in the widest, by over 2 eV, so levels may lie further from one edge or both than is given, and one just inside the true gap may be missed. The edges' error also passes into the formation energies of charged states, and of those with a shallow or localised carrier."]}, "run_times": {"this_property": ["Our DFT code, r²SCAN single point, 2 runs (20 atoms): 9 s (32 k-points) and 14 s (108 k-points) on 4 vCPUs (AMD EPYC).", "Our DFT code, r²SCAN single point with band energies, 3 runs (20 atoms, 32 k-points): from 7 s (bands at 31 k-points) to 9 s (bands at 26 k-points) on 16 vCPUs (AMD EPYC), summing to 24 s.", "Our DFT code, r²SCAN single point with band energies (20 atoms, 75 k-points, bands at 4 k-points): 10 s on 4 vCPUs (AMD EPYC).", "Our DFT code, HSE06 single point with band energies (20 atoms, 32 k-points, bands at 4 k-points): 1.7 min on 16 vCPUs (AMD EPYC).", "Our DFT code, r²SCAN DFPT Γ-point phonons, permittivity and Born charges with their ground state (20 atoms, 48 k-points, further k-points of its own for the field's response): 64 s on 16 vCPUs (AMD EPYC).", "pydefect, finite-size charge corrections, 23 runs: 2 to 6 s each on 4 vCPUs (AMD EPYC), summing to 70 s.", "Its runs, timed or not, include those on the perfect crystal, and any on an element, but not those behind its hull of competing phases."]}}